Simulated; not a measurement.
{"formula": "ScZrCuZn", "space_group": "F-43m", "property": "magnetic moments under pressure", "method": {"name": "r²SCAN, from cells of slightly less and more volume with the shape and atoms relaxed, at 0 K", "program": "dft", "known_error": "In our tests of r²SCAN on three strongly magnetic metals, the net moment's fall with pressure was within 12% of the measured one in two of them, but three times too small in YFe₂, and in 29 crystals whose d ln m/d ln V was 1 or more, another meta-GGA found no magnetic order in half, and typically differed by a factor of two in the rest."}, "notes": ["The remaining notes are on the crystal's structure and ground state.", "r²SCAN can give a metal moments that are too large, or that the real one lacks, and can choose the wrong order."], "structure": {"cell": {"a": 6.579}, "sites": [["Sc", "4a", 0, 0, 0], ["Zr", "4b", 0.5, 0.5, 0.5], ["Cu", "4c", 0.25, 0.25, 0.25], ["Zn", "4d", 0.75, 0.75, 0.75]], "relaxed_in": "r²SCAN", "starting_structure": "a calculated one from the Alexandria database"}, "values": {"log_moment_slope_with_log_volume": 0.2, "hydrostatic_bulk_modulus_GPa": 102}, "ground_state": {"method": "r²SCAN", "program": "dft", "energy_above_hull_meV_per_atom": 54, "magnetic_order": "ferromagnetic"}, "notes_on_the_results": {"notes": ["With 2% less and more volume (steps of 0.02 in ln V), and the shape and atoms relaxed, in the same magnetic order, the pressure changes by +2.13 and −1.96 GPa, which is a bulk modulus of 102 GPa.", "The integral of the spin density's size, which is 0.28 μB per atom, changes by −0.36% when squeezed and by +0.44% when stretched, so d ln m/d ln V is 0.20. The net moment changes by −0.003 and +0.003 μB per formula unit."]}, "run_times": {"this_property": ["r²SCAN relaxation in a fixed cell, 3 runs (4 atoms, 14×14×14 k-mesh, spin-polarised, 1 step): 15 to 21 s each on 16 vCPUs (Intel Xeon), summing to 51 s."]}}